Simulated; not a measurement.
{"film": "amorphous InGaZnO₄ of low density (5.53 g/cm³)", "defect": "one added O", "series": "Added O atoms in amorphous InGaZnO₄ of low density (5.53 g/cm³), from site to site", "method": "Plane-wave PAW DFT in our DFT code, at the one k-point (¼, ¼, ¼) and at the film's own fixed lattice. r²SCAN found the structures, with the middle of a smooth cutoff at 330 eV in the searches and then at 540 eV. HSE06, DD-PBE0 and HISS are single points at those structures, at 510 eV. DD-PBE0 has 1/ε∞ = 0.292 of exact exchange, by the film's calculated ε∞, and HISS is a double range-separated hybrid. An even number of electrons was relaxed without spin, and then tested for a lower magnetic state in r²SCAN, but in the hybrids only at a peroxide's saddles with a narrow gap. \"HSE06, relaxed\" is no single point, but has each structure converged again in HSE06. At each charge DFT relaxed starting structures about the site. Where a first round of those gave a form of the wanted sort, with an even number of electrons, a learned potential proposed more. The lowest form of that sort was taken, which needn't be the lowest in the cell. Where hops were searched, it then settled, step by step, into any lower minimum that it reaches with its charge kept, either over less than 0.2 eV or, if that minimum is no hop away, by a way no higher than its lowest hop. The film wasn't annealed about it. At −2 the added O is an oxide ion like the rest, and is taken to be the one that is left over when all O are matched to the perfect film's sites by the least movement. At 0 two O are bonded, as a peroxide. The first starts lay within about 3.5 Å of the chosen O, and were followed wherever they relaxed to. The charge −1, which has one hole within 4.2 Å of the added O, was searched from their forms. A single hole counts as trapped if two atoms have at least 0.45 of its spin in r²SCAN, by Hirshfeld's moments. r²SCAN tends to spread a hole, and to distort the film too little about it. It may find none where a hybrid would, and the hybrids' single points may bind one too weakly. That, or a missed form, would make the correlation energy U too low. So a hole was also relaxed in HSE06 directly, with the metals pushed back from one O near the defect, and the spin set there. It began from r²SCAN's lowest minimum, or from the form with no hole, and r²SCAN's starts may include its result. In \"HSE06, relaxed\", levels and comparisons between sites take the lower of the two forms, unless that hole went over 4.2 Å away. Where it's over 0.1 eV the lower, those comparisons leave out the other methods' values that involve this charge, as a film's means always do. They leave out those values in every method where HSE06's hole didn't stay at the defect, and r²SCAN's lies over 0.2 eV above one that spread or went elsewhere. A formation energy has the Fermi level at the same method's conduction edge, counts O from ½O₂ at rest, and has Kumagai and Oba's correction for a charge's images. A level (q/q′) is the Fermi level at which those charges' lowest forms tie. Unless they say otherwise, levels are counted from the same method's conduction edge in the perfect cell, with its atoms at rest, so a positive one is in the band. The valence edge is that cell's highest filled level, and a level under it means that the holes would rather be in the band. Two charges' forms may lie at different places, and what is calculated from both then includes the energy of that move. The edges are from a 2×2×2 mesh through Γ. Electrons that spread over more than a quarter of the atoms are the band's, and give no value. Atoms' charges and spins, lengths and harmonic wavenumbers are r²SCAN's, the last with all but the defect's own atoms held. A free energy adds the ideal gases, those atoms' modes and an O₂'s spin states, less the chosen O's three modes for each O of the film that those atoms include or replace, and no other change in the film's vibrations or edges. To see whether the glass itself had relaxed, each of r²SCAN's forms was undone and relaxed, which can miss a gain. A form one hop away wasn't, and may include one. It's the end of a hop that was recorded, and others may end lower. In, Ga and Zn count as bonded to O, F or N within 2.65, 2.35 and 2.5 Å, and to Cl within 0.35 more. Two anions are bonded within 2.1 Å, or 2.3 with Cl. A metal's count of O leaves out an added O₂. Its bond to O is broken or made if it passes that length by 0.15 Å on both sides. Coordinates are in Å from the middle of the defect's anions, or from the O that has most of a lone hole, as are a form's distances to the chosen site and to other forms. The film's change leaves out any atom that is added or taken out, with its bonds.", "film's_making": "The film is modelled by 8 cubic, periodic and stoichiometric cells of 168 atoms, with no surface and no hydrogen of their own. A learned potential cooled each from a melt, at 10 K/ps from 1,900 to 700 K, in a swollen box that it then released, which left it less dense, with wider voids. r²SCAN relaxed the cells to zero pressure, though a cube keeps a shear stress of about 1 GPa, and aged them: it put a vacancy (neutral, and +2) or a proton at each O, or a hydride beside each metal atom, relaxed, undid that and relaxed again, and kept any form that was over 0.04 eV lower with no O–O or metal–metal bond. A wider search can still find lower ones. A sputtered or ALD film isn't made so, and its structure may differ.", "known_errors": "At 30 sites of ten such defects in three compositions, r²SCAN's search was repeated with up to twice the starts and other random shakes. Of their 55 forms, 51 kept their energy within 0.05 eV. The other four differed by 0.3 to 0.5 eV (20 to 35% of r²SCAN's mean gap), two each way, so a search can miss a lower form. In cells four times as large, relaxed again in r²SCAN at the lower cutoff and with no new search, 55 formation energies moved by 0.13 eV, and 39 levels by 0.12 (root mean squares; both about 9% of that gap). Those of charged added O, of two holes and of two trapped electrons moved by up to 0.5. At the same structures, 16 r²SCAN levels differed in VASP by 0.04 eV, and 47 formation energies by 0.08 (root mean squares; 3 and 6% of that gap). From each method's conduction edge, 27 two-electron levels of added O, and of N, F or Cl in an O's place, lay on average 0.60 eV higher in r²SCAN than in the RPA with G₀W₀'s edge, and 0.42 higher in HSE06 (20 and 14% of G₀W₀'s gap). DD-PBE0's and HISS's differed from the RPA's by 2 and 4% of it (root mean squares).", "lab_check": "No energy or level of this defect in an amorphous film was compared with a measurement, so those and their trends with composition are unchecked. We found no sound measured energy of a peroxide of In, Ga or Zn. In crystals, the enthalpies of making Li₂O₂, SrO₂ and BaO₂ from their metals' oxides and O₂ were compared with measured ones, at 298 K and with r²SCAN's harmonic modes. HSE06's were too high by 0.29 eV for each added O (a root mean square; 49% of their size), which misses our bar of 0.2 eV, DD-PBE0's by 49%, HISS's by 41% and r²SCAN's by 27%. HSE06's changes between metals were off by 17% of the measured changes, within our bar of 50%. HSE06's gap of amorphous InGaZnO₄ is 21% under measured ones, and DD-PBE0's and HISS's are 8 to 9% over.", "cell": {"atoms": "In24 Ga24 Zn24 O96", "side_Å": 13.13, "film's_density_g/cm³": 5.53}, "site": "cell 3, site 116, an O that was chosen at random, apart from its cell's others", "cell's_gap_eV": {"r²SCAN": 1.5, "HSE06": 2.61, "DD-PBE0": 3.72, "HISS": 3.56, "HSE06, relaxed": 2.78}, "calculated_static_permittivity_in_the_correction": 11.0, "charges": [{"charge": "0", "starting_structures": "36", "it_is": "a peroxide ion", "bonds": ["O–O at 1.481 Å"], "its_anions": [{"atom": "O", "its_metals_(and_how_many_O_each_has)": "Ga at 1.87 Å (4 O), Zn at 1.95 Å (5 O)", "Bader_charge_e": -0.74}, {"atom": "O", "its_metals_(and_how_many_O_each_has)": "Zn at 1.96 Å (5 O), Zn at 2.19 Å (5 O)", "Bader_charge_e": -0.67}], "from_the_chosen_site_Å": 0.44, "film's_change": {"furthest_move": "Zn by 0.91 Å", "move_over_0.5_Å": "2 Zn, 4 O and 1 Ga", "bonds_broken": "2 Zn–O", "bonds_made": "4 Zn–O"}, "atoms_within_3.5_Å_xyz": "O 0.31 0.66 0.11; O -0.31 -0.66 -0.11; Ga 0.52 0.66 1.96; Zn 0.72 -1.91 -1.20; Zn 1.65 1.44 -1.09; Zn -0.40 -2.14 1.50; O 2.32 -0.58 -1.45; O -1.19 1.18 2.40; O 0.68 -1.02 2.67; O 0.06 -3.28 0.08; O 1.16 3.20 -0.49", "its_own_atoms'_wavenumbers_cm⁻¹": [874, 616, 406, 302, 248, 242], "highest_filled_Kohn–Sham_level,_where_it's_over_the_valence_edge_and_lies_at_the_defect,_from_the_conduction_edge_eV": {"r²SCAN": -0.64, "HSE06": -1.83, "DD-PBE0": -2.97, "HISS": -2.82, "HSE06, relaxed": -1.73}, "formation_energy_eV": {"r²SCAN": 0.94, "HSE06": 1.13, "DD-PBE0": 1.12, "HISS": 1.14, "HSE06, relaxed": 1.14}, "to_add_for_a_free_energy_eV": {"against": "0.2 bar of O₂", "100 °C": 0.37}}, {"charge": "−1", "starting_structures": "13, of which 1 shared their charge with a band, or had no bond to hold it", "its_anions": [{"atom": "O", "its_metals_(and_how_many_O_each_has)": "Zn at 1.91 Å (4 O), Ga at 1.96 Å (5 O), Zn at 1.99 Å (4 O)", "Bader_charge_e": -1.1, "spin": 0.34}], "atoms_with_at_least_0.1_of_the_hole's_spin": [{"atom": "O", "its_metals_(and_how_many_O_each_has)": "Zn at 1.91 Å (4 O), Ga at 1.96 Å (5 O), Zn at 1.99 Å (4 O)", "Bader_charge_e": -1.1, "spin": 0.34, "is_the_defect's_own_atom": true}, {"atom": "O", "its_metals_(and_how_many_O_each_has)": "Zn at 1.87 Å (4 O), Zn at 1.99 Å (4 O), In at 2.28 Å (6 O)", "Bader_charge_e": -1.19, "spin": 0.2, "from_the_first_Å": 3.37, "is_the_defect's_own_atom": false}, {"atom": "O", "its_metals_(and_how_many_O_each_has)": "Ga at 1.82 Å (4 O), Zn at 1.89 Å (4 O), Ga at 1.93 Å (5 O)", "Bader_charge_e": -1.21, "spin": 0.15, "from_the_first_Å": 2.49, "is_the_defect's_own_atom": false}, {"atom": "Zn", "Bader_charge_e": 1.39, "spin": 0.1, "from_the_first_Å": 1.99, "is_the_defect's_own_atom": false}], "from_the_chosen_site_Å": 6.79, "film's_change": {"furthest_move": "Zn by 1.56 Å", "move_over_0.5_Å": "6 Zn, 4 O and 1 In", "bonds_broken": "1 In–O, 1 Ga–O and 7 Zn–O", "bonds_made": "2 In–O and 7 Zn–O"}, "atoms_within_3.5_Å_xyz": "O 0.00 0.00 0.00; Zn 1.14 -1.04 1.12; Ga -0.02 1.89 -0.50; Zn -1.67 -0.02 1.09; O -1.70 1.76 0.45; O 1.15 -2.55 -0.24; O 1.81 2.18 -0.24; Zn 0.76 -1.87 -2.09; O 0.39 1.56 2.47; O 1.92 -0.25 -2.27; O -2.78 -1.19 -0.01; O -0.33 1.85 -2.44; O 2.84 0.00 1.18; O -1.77 -0.92 2.72; In 3.29 0.43 -0.88; O -0.49 -0.88 -3.31; Ga 0.65 0.59 -3.35", "formation_energy_eV": {"r²SCAN": -0.85, "HSE06": -0.39, "DD-PBE0": -0.79, "HISS": -0.71, "HSE06, relaxed": -0.52}, "of_which_the_images'_correction_in_r²SCAN_eV": 0.08, "the_hole_as_it_relaxed_in_HSE06_directly,_with_that_method's_lengths_and_spins": {"its_anions": [{"atom": "O", "its_metals_(and_how_many_O_each_has)": "Zn at 1.96 Å (4 O), Ga at 2.01 Å (5 O), Zn at 2.17 Å (4 O)", "spin": 0.71}], "atoms_with_at_least_0.1_of_the_hole's_spin": [{"atom": "O", "its_metals_(and_how_many_O_each_has)": "Zn at 1.96 Å (4 O), Ga at 2.01 Å (5 O), Zn at 2.17 Å (4 O)", "spin": 0.71, "is_the_defect's_own_atom": true}, {"atom": "O", "its_metals_(and_how_many_O_each_has)": "Ga at 1.83 Å (4 O), Zn at 1.90 Å (4 O), Ga at 1.91 Å (5 O)", "spin": 0.11, "from_the_first_Å": 2.43, "is_the_defect's_own_atom": false}], "from_the_chosen_site_Å": 6.76, "from_the_other_charges'_forms_Å": {"0": 6.6, "−2": 0.2}, "film's_change": {"furthest_move": "Zn by 1.55 Å", "move_over_0.5_Å": "6 Zn, 5 O and 1 In", "bonds_broken": "1 In–O, 2 Ga–O and 7 Zn–O", "bonds_made": "2 In–O and 7 Zn–O"}, "formation_energy_eV": {"HSE06, relaxed": -0.52}}}, {"charge": "−2", "starting_structures": "39", "it_is": "an oxide ion", "its_anions": [{"atom": "O", "its_metals_(and_how_many_O_each_has)": "Zn at 1.90 Å (4 O), Ga at 1.92 Å (5 O), Zn at 2.03 Å (4 O)", "Bader_charge_e": -1.29}], "from_the_chosen_site_Å": 6.61, "film's_change": {"furthest_move": "Zn by 1.60 Å", "move_over_0.5_Å": "6 Zn, 5 O and 1 In", "bonds_broken": "1 In–O, 1 Ga–O and 7 Zn–O", "bonds_made": "2 In–O and 7 Zn–O"}, "atoms_within_3.5_Å_xyz": "O 0.00 0.00 0.00; Zn 1.03 -0.97 1.26; Ga -0.12 1.89 -0.35; Zn -1.65 -0.02 1.18; Zn 0.63 -1.71 -1.84; O -1.77 1.83 0.61; O 1.07 -2.54 -0.07; O 1.72 2.24 -0.10; O 1.90 -0.19 -2.28; O -0.43 1.91 -2.32; O 2.77 0.07 1.33; O 0.29 1.65 2.59; O -2.89 -1.15 0.19; In 3.11 0.49 -0.75; O -0.59 -0.81 -3.17; Ga 0.56 0.65 -3.24", "its_own_atoms'_wavenumbers_cm⁻¹": [596, 398, 338], "highest_filled_Kohn–Sham_level,_where_it's_over_the_valence_edge_and_lies_at_the_defect,_from_the_conduction_edge_eV": {"r²SCAN": -0.88, "HSE06": -2.0, "DD-PBE0": -3.11, "HISS": -2.91, "HSE06, relaxed": -2.01}, "formation_energy_eV": {"r²SCAN": -1.84, "HSE06": -2.0, "DD-PBE0": -2.93, "HISS": -2.85, "HSE06, relaxed": -2.04}, "of_which_the_images'_correction_in_r²SCAN_eV": 0.44, "to_add_for_a_free_energy_eV": {"against": "0.2 bar of O₂"}}], "between_the_charges'_forms_in_r²SCAN_Å": {"0 and −1": 6.6, "0 and −2": 6.4, "−1 and −2": 0.2}, "levels_from_the_conduction_edge_eV": {"(0/−2)": {"r²SCAN": -1.39, "HSE06": -1.57, "DD-PBE0": -2.03, "HISS": -1.99, "HSE06, relaxed": -1.59}, "(0/−1)": {"r²SCAN": -1.79, "HSE06": -1.52, "DD-PBE0": -1.91, "HISS": -1.84, "HSE06, relaxed": -1.66}, "(−1/−2)": {"r²SCAN": -0.99, "HSE06": -1.61, "DD-PBE0": -2.15, "HISS": -2.14, "HSE06, relaxed": -1.52}}, "those_levels_over_the_valence_edge_eV": {"(0/−2)": {"r²SCAN": 0.11, "HSE06": 1.04, "DD-PBE0": 1.69, "HISS": 1.57, "HSE06, relaxed": 1.19}, "(0/−1)": {"r²SCAN": -0.29, "HSE06": 1.09, "DD-PBE0": 1.81, "HISS": 1.71, "HSE06, relaxed": 1.12}, "(−1/−2)": {"r²SCAN": 0.51, "HSE06": 1.0, "DD-PBE0": 1.58, "HISS": 1.42, "HSE06, relaxed": 1.26}}, "correlation_energy_U,_the_second_electron's_level_less_the_first's_eV": {"r²SCAN": 0.79, "HSE06": -0.09, "DD-PBE0": -0.24, "HISS": -0.3, "HSE06, relaxed": 0.14}, "stablest_of_these_charges_at_the_conduction_edge,_before_any_hop": {"r²SCAN": "−2", "HSE06": "−2", "DD-PBE0": "−2", "HISS": "−2", "HSE06, relaxed": "−2"}, "those_methods_agree_on_it": true, "notes": ["At charge −2, this is the form into which it settled while its hops were searched, 0.84 eV under the first search's lowest in r²SCAN.", "At charge 0, the film doesn't go back once the defect is undone, but in r²SCAN stays 0.06 eV over where it began.", "In r²SCAN the level (0/−1) is under the valence edge, so that charge's holes would rather be in the band.", "HSE06's relaxation of the perfect film moved an atom by 0.6 Å, so its formation energies may include a change of the film's own."], "note_on_the_runs": "A run of rough relaxations has up to four, with the time of all and the steps of the longest.", "run_times": ["rough r²SCAN relaxations of a search, in our DFT code, 42 runs (168 to 169 atoms): 112 to 3,383 s each on 4 vCPUs (AMD EPYC, AMD EPYC 9755, Intel Xeon).", "relaxations with a learned potential, and not DFT, 2 runs (169 atoms): 8 to 10 s each on one shared H100.", "r²SCAN relaxation and single point, in our DFT code, 9 runs (168 to 169 atoms): 213 to 912 s each on 8 vCPUs (AMD EPYC, AMD EPYC 9755, Intel Xeon).", "single points in HSE06, DD-PBE0, HISS, with the search for lower states, in our DFT code, 5 runs (169 atoms): 41 to 186 s each on one H100.", "HSE06 relaxation and single point, in our DFT code, 7 runs (169 atoms): 23 to 75 s each on one H100.", "r²SCAN force constants by finite differences, in our DFT code, 4 runs (168 to 169 atoms): 316 to 770 s each on 8 vCPUs (AMD EPYC, AMD EPYC 9755, Intel Xeon).", "the molecule O₂ in each method, in our DFT code (2 atoms): 229 s on 8 vCPUs (AMD EPYC).", "rough r²SCAN relaxations of a search, in our DFT code (168 atoms): 63 s on 8 vCPUs (AMD EPYC).", "single points in HSE06, DD-PBE0, HISS, with the search for lower states, in our DFT code (168 atoms): 55 s on one H200.", "HSE06 relaxation and single point, in our DFT code (168 atoms): 26 s on one H200.", "single points in r²SCAN, HSE06, DD-PBE0, HISS, with the search for lower states, in our DFT code (168 atoms): 135 s on one H200.", "single points in HSE06, with the search for lower states, in our DFT code (168 atoms): 38 s on one H200."]}